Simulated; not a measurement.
{"formula": "Ti5CoZn4", "space_group": "P4/mmm", "property": "magnetocrystalline anisotropy and orbital moments", "method": {"name": "r²SCAN with spin–orbit coupling, in the projected form, by second variation, summed by tetrahedra", "program": "dft", "known_error": "On 20 ferromagnetic metals in our tests, given their measured structures and orders, it had the measured easy direction for 16 and the anisotropy constant within a factor of two for 10, but another order can reverse its sign. r²SCAN has no unique form for spins that can tilt. On 60 random magnets with small cells, in the DFT code but with smearing, older PAW data and coarser k-meshes, the spin–orbit part in its multicollinear form, which we trust less, differed from the projected form's by a median of 21%, and had the other sign for 6. In the projected form, second variation came within 10% of self-consistent runs for 56 of the 58 of those that had both."}, "notes": ["The anisotropy is for 0 K, and includes the dipolar energy. We haven't tested the orbital moments against measurements.", "An element's sites are numbered as they come in the structure.", "The remaining notes are on the crystal's structure and ground state.", "r²SCAN puts the magnetic metals Cr, Fe and Co too low in energy beside many of their compounds, so one that has been made can seem unstable, most of all where that element is among its competing phases.", "r²SCAN can give a metal moments that are too large, or that the real one lacks, and can choose the wrong order."], "values": {"anisotropy_constant_MJ_per_m3": -0.11, "anisotropy_energy_meV_per_magnetic_atom": -0.051, "easy_plane_at_right_angles_to": "c", "direction_is_clear_of_the_k_point_error": true, "spin_magnetisation_T": 0.12, "orbital_moments_μB": {"spins along c": {"Ti1": -0.015, "Ti2": -0.015, "Ti3": -0.002, "Co": 0.039}, "spins along a": {"Ti1": -0.011, "Ti2": -0.01, "Ti3": -0.002, "Co": 0.043}}}, "structure": {"cell": {"a": 2.975, "c": 17.002}, "sites": [["Ti", "1a", 0, 0, 0], ["Ti", "2g", 0, 0, 0.2087], ["Ti", "2g", 0, 0, 0.4129], ["Co", "1d", 0.5, 0.5, 0.5], ["Zn", "2h", 0.5, 0.5, 0.1045], ["Zn", "2h", 0.5, 0.5, 0.3118]], "relaxed_in": "r²SCAN", "starting_structure": "a calculated one from the Alexandria database"}, "ground_state": {"method": "r²SCAN", "program": "dft", "energy_above_hull_meV_per_atom": 28, "magnetic_order": "ferrimagnetic"}, "notes_on_the_results": {"notes": ["Spin–orbit coupling is added to the collinear state by second variation. In r²SCAN the spin moments within atomic spheres are Ti1 0.75, Ti2 −0.72, Ti3 0.40, Co 1.46 μB. The magnetic atoms are taken to be those of Ti1 and Co.", "The spins lie in the plane at right angles to c. Along c they cost 0.051 meV per magnetic atom more, so K = −0.108 MJ/m³, to within about 0.003 from the k-points and how they are summed.", "In meV per magnetic atom, the energy along a less that along c is made of −0.008 from spin–orbit coupling in second variation with smearing, −0.001 from removing the smearing and −0.041 from the dipolar fields between the atoms (without a sample's shape). Half the change in each element's spin–orbit energy is Ti +0.010, Co +0.002, Zn −0.020. That splits what two elements cause together equally between them, and would add up to the first part if second order were exact.", "Orbital moments are means over a site's atoms, projected on orthogonalised (Löwdin) atomic orbitals, in second variation, and positive where parallel to the atom's spin.", "The anisotropy field 2|K|/M would be 2.21 T, but no field, magnetic hardness or energy product is given as a value where μ₀M is under 0.2 T.", "The dipolar part is summed over the spin density of the run without spin–orbit coupling. It leaves out each atom's field on itself, taking an atom to be all the points that lie nearest to it. With touching spheres as the atoms, it would be −0.042 meV per magnetic atom, in place of −0.041.", "In its projected form, r²SCAN sees the spin density only along the direction that is being tested, so a tilt of the spins away from that direction has no exchange field.", "The finest k-mesh has 4,056 points. The directions' energies are summed on it by tetrahedra, which have no smearing but converge more slowly with the k-mesh. The density, the spin and orbital moments and the elements' shares have a Gaussian smearing of 0.1 eV. The PAW data and the cutoff, of 561 eV, are the defaults of the DFT code."]}, "run_times": {"this_property": ["r²SCAN single point (10 atoms, 507 k-points, spin-polarised): 45 s on 4 vCPUs (Intel Xeon).", "NumPy and SciPy, dipolar sum over the spin density: 6 s on 4 vCPUs (Intel Xeon).", "r²SCAN single point with force-theorem magnetic anisotropy, continued from the converged state (10 atoms, 507 k-points, 4,056-point k-mesh for the non-self-consistent bands, spin-polarised): 5.5 min on 4 vCPUs (Intel Xeon).", "Together these used 25 vCPU-minutes."]}}